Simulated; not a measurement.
{"formula": "YO(NO3)", "space_group": "Aem2", "property": "orbital make-up of the electronic states", "method": {"name": "r²SCAN+rVV10, with Löwdin's projections of the states", "program": "our DFT code", "known_error": "In our tests on 61 crystals, our DFT code and VASP agreed within 0.05 eV on a centre and 1 point on a share nine times in ten, but another choice of orbitals often changes a share by 10 to 60% of itself, and typically moves a centre by 0.1 eV, or by 0.3 for an early metal's d and 0.7 for a metal's p."}, "notes": ["Our DFT code projects the states on free atoms' orbitals, made orthogonal by Löwdin's method, and our own script averages over energy, so counts and shares are approximate.", "A shell's centre is the mean energy of the middle 80% of its filled states, over all its element's atoms, and its marks are the means around their 10% and 90% points. Its count includes its share of the bonds, so a formally empty shell has one too.", "What a shell has below the lowest energy that is counted, as in the 2s bands of N, O and F, is left out, so its count can be short.", "Energies are from the valence-band top, and states are counted down to −12 eV. A shell may have gaps between its marks, so its centre is a mean and needn't be a level. Weight in a distant band can pull a mark far out, and the centre too.", "The shares of the highest filled and the lowest empty state are means over any states that are degenerate with them. Those within 0.3 eV can differ, since a flatter band nearby can outweigh that state.", "The rest of the states lies in shells that aren't named, such as most elements' outer s, or in no orbital, as between the atoms. Most metals' empty p shells aren't projected on, so their neighbours' counts and shares take in part of that weight.", "The d shell of Y is wide enough to take in part of the neighbours' states, so its weight in the filled states can be too high.", "The remaining notes are on the crystal's structure and ground state.", "The gap in r²SCAN+rVV10 is typically 20 to 30% too narrow, by our tests."], "values": {"filled_shells": {"Y 4d": {"electrons_per_atom": 1.2, "centre_eV": -2.52, "lower_mark_eV": -6.9, "upper_mark_eV": -1.0}, "N 2p": {"electrons_per_atom": 1.8, "centre_eV": -8.11, "lower_mark_eV": -8.6, "upper_mark_eV": -7.3}, "O 2p": {"electrons_per_atom": 4.6, "centre_eV": -2.79, "lower_mark_eV": -8.3, "upper_mark_eV": -0.5}}, "shares_within_0.3_eV_of_the_valence_band_top_percent": {"O 2p": 96, "Y 4d": 3, "the rest": 2}, "shares_within_0.3_eV_of_the_conduction_band_bottom_percent": {"O 2p": 52, "N 2p": 39, "Y 4d": 5, "the rest": 4}, "shares_of_the_highest_filled_state_percent": {"O 2p": 98, "Y 4d": 1, "the rest": 1}, "shares_of_the_lowest_empty_state_percent": {"O 2p": 50, "N 2p": 40, "Y 4d": 5, "the rest": 5}}, "structure": {"cell": {"a": 9.506, "b": 5.438, "c": 5.556}, "sites": [["Y", "4c", 0.119, 0.25, 0], ["N", "4c", 0.3471, 0.25, 0.3724], ["O", "4a", 0, 0, 0.2408], ["O", "4c", 0.452, 0.25, 0.489], ["O", "8d", 0.2851, 0.0518, 0.3019]], "relaxed_in": "r²SCAN+rVV10", "starting_structure": "a calculated one from the Alexandria database"}, "ground_state": {"method": "r²SCAN+rVV10", "program": "our DFT code", "energy_above_hull_meV_per_atom": 34, "magnetic_order": "none"}, "notes_on_the_results": {"notes": ["The remaining notes are on the crystal's structure and ground state.", "The crystal lies 34 meV per atom above another structure of this formula, one from Alexandria in space group Pcca."]}, "run_times": {"this_property": ["Our DFT code, r²SCAN+rVV10 single point with density of states (12 atoms, 147 k-points, 1,176-point k-mesh for the density of states): 23 s on 16 vCPUs (AMD EPYC)."]}}